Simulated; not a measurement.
{"formula": "C2H8Ag2ClN5O3S2", "space_group": "P-1", "property": "relaxed structure and formation energy", "method": {"name": "r²SCAN+rVV10", "program": "dft", "known_error": "On molecular and organic crystals with hydrogen in our tests, none with a Hubbard U, it put 14 formation energies 0.1 eV per atom below their measured enthalpies, and made volumes 5% too small, on average. Its competing phases and elements may have used any of our builds. Put on one zero, their energies agreed within 0.13 meV per atom in nine of ten, but about one magnetic run in fifty ended in another state."}, "notes": ["The hull is built from a list of measured and predicted phases of these elements, in the same method. Most of those were relaxed by a learned potential and then loosely by DFT, which in a few left the potential's cell as it was.", "In our tests the cohesive energies of 22 transition metals missed by 0.4 eV per atom on average, and a compound carries its elements' errors in proportion.", "The formation energy leaves out zero-point energy, which matters with so much hydrogen, and in our tests those of compounds rich in N–H bonds lay 0.06 to 0.19 eV per atom below their measured enthalpies.", "An organic compound can lie far above the hull and still keep, since its bonds change only over high barriers.", "The groups are judged by their atoms' distances, and leave out bonds to metals.", "A label such as Ag1 counts that element's sites, in the structure's order.", "The formation energy is relative to fcc Ag, graphite, O₂ molecules, N₂ molecules, H₂ molecules, orthorhombic S₈ and Cl₂ molecules.", "Our list of phases has no other structure of this formula, so none was compared.", "r²SCAN+rVV10 puts Cu's and Ag's filled d levels too high, so such a compound's gap is typically 0.6 to 1.1 eV too narrow, and can close."], "structure": {"cell": {"a": 6.396, "b": 7.456, "c": 11.606, "alpha": 86.06, "beta": 84.53, "gamma": 78.13}, "sites": [["Ag", "2i", 0.0173, 0.1255, 0.3415], ["Ag", "2i", 0.4455, 0.8456, 0.432], ["C", "2i", 0.467, 0.5799, 0.6902], ["C", "2i", 0.4803, 0.0503, 0.1586], ["O", "2i", 0.0092, 0.6089, 0.1407], ["O", "2i", 0.0261, 0.7847, 0.9836], ["O", "2i", 0.3117, 0.602, 0.0383], ["N", "2i", 0.1138, 0.6652, 0.0547], ["N", "2i", 0.3121, 0.9899, 0.8278], ["N", "2i", 0.3238, 0.4284, 0.332], ["N", "2i", 0.3927, 0.5256, 0.7937], ["N", "2i", 0.4048, 0.1806, 0.0818], ["H", "2i", 0.2077, 0.9278, 0.8802], ["H", "2i", 0.2366, 0.5186, 0.8101], ["H", "2i", 0.2189, 0.4897, 0.2736], ["H", "2i", 0.2489, 0.2027, 0.0637], ["H", "2i", 0.2538, 0.0885, 0.7681], ["H", "2i", 0.2648, 0.393, 0.4126], ["H", "2i", 0.4964, 0.4757, 0.8551], ["H", "2i", 0.506, 0.2547, 0.0366], ["S", "2i", 0.2902, 0.6524, 0.5842], ["S", "2i", 0.3078, 0.9243, 0.2373], ["Cl", "2i", 0.1507, 0.183, 0.5691]], "relaxed_in": "r²SCAN+rVV10", "before_relaxation": {"source": "a measured one from the Crystallography Open Database", "space_group": "P-1", "cell": {"a": 6.398, "b": 7.706, "c": 11.848, "alpha": 83.04, "beta": 82.87, "gamma": 77.31}, "sites": [["Ag", "2i", 0.012, 0.1289, 0.3439], ["Ag", "2i", 0.425, 0.8327, 0.4349], ["C", "2i", 0.456, 0.5703, 0.693], ["C", "2i", 0.4734, 0.0488, 0.1641], ["O", "2i", 0.02, 0.6087, 0.1479], ["O", "2i", 0.0265, 0.7843, 0.9894], ["O", "2i", 0.3147, 0.6104, 0.0406], ["N", "2i", 0.1174, 0.6669, 0.0588], ["N", "2i", 0.321, 0.9882, 0.8218], ["N", "2i", 0.3383, 0.429, 0.3318], ["N", "2i", 0.3858, 0.5149, 0.7959], ["N", "2i", 0.4021, 0.1755, 0.0862], ["H", "2i", 0.2332, 0.9279, 0.8646], ["H", "2i", 0.2482, 0.5141, 0.8131], ["H", "2i", 0.2489, 0.4659, 0.2789], ["H", "2i", 0.2644, 0.2017, 0.0758], ["H", "2i", 0.2707, 0.0733, 0.7696], ["H", "2i", 0.2899, 0.3916, 0.4012], ["H", "2i", 0.476, 0.4781, 0.8484], ["H", "2i", 0.4917, 0.2347, 0.0441], ["S", "2i", 0.2764, 0.6326, 0.5894], ["S", "2i", 0.2968, 0.9251, 0.2422], ["Cl", "2i", 0.1808, 0.16, 0.5576]]}}, "values": {"formation_energy_eV_per_atom": -0.359, "energy_above_hull_meV_per_atom": 242, "cohesive_energy_eV_per_atom": 3.86, "band_gap_eV": 2.72, "gap_is_direct": true, "least_direct_gap_eV": 2.72, "density_g_per_cm3": 2.87, "volume_Å3_per_atom": 11.71, "magnetic_order": "none", "covalent_groups_of_non_metals_per_formula_unit": {"CH4N2S": 2, "NO3": 1}, "dimensions_of_bonding": 1, "is_polar": false, "nearest_neighbours_Å": {"N–H": 1.01, "O–N": 1.25, "C–N": 1.32, "C–S": 1.73, "Ag–S": 2.42, "H–Cl": 2.47}, "neighbours": {"Ag1": "2 S at 2.42 and 2.43 Å (171° apart) and 2 Cl at 2.83 and 2.94 Å [AgS₂Cl₂, with angles of 79 to 171°]", "Ag2": "2 S at 2.47 and 2.49 Å, 2 Cl at 2.55 and 3.23 Å and 1 Ag at 3.11 Å [AgS₂Cl₂, with angles of 84 to 124°; 1 more Cl at 3.86 Å]", "C1 and C2": "2 N at 1.32 to 1.33 Å (119 to 120° apart) and 1 S at 1.73 to 1.75 Å", "O1, O2 and O3": "1 N at 1.25 to 1.26 Å", "N1": "3 O (2 at 1.25 and 1 at 1.26 Å)", "N2, N3, N4 and N5": "2 H at 1.01 to 1.02 Å (119 to 120° apart) and 1 C at 1.32 to 1.33 Å", "H1, H4, H7 and H8": "1 N at 1.02 Å, facing 1 O at 1.81 to 2.00 Å (N–H···O 172 to 177°)", "H2 and H3": "1 N at 1.01 to 1.02 Å, facing 1 O at 2.02 to 2.16 Å (N–H···O 155 to 176°)", "H5 and H6": "1 N at 1.01 Å, facing 1 Cl at 2.47 to 2.48 Å (N–H···Cl 151 to 156°)", "S1 and S2": "1 C at 1.73 to 1.75 Å and 2 Ag at 2.42 to 2.49 Å", "Cl": "2 H at 2.47 and 2.48 Å (bonded to other atoms) and 4 Ag at 2.55 to 3.23 Å"}, "shortest_distances_of_other_pairs_Å": {"Ag–N": 3.27, "Ag–C": 3.43}, "lowest_mixture_of_other_formulas": [{"formula": "C3H3O3N3", "space_group": "C2/c", "share_of_atoms": 0.348, "formation_energy_eV_per_atom": -0.711, "structure_is_from": "the Materials Project"}, {"formula": "NH4Cl", "space_group": "P-43m", "share_of_atoms": 0.261, "formation_energy_eV_per_atom": -0.706, "structure_is_from": "the Materials Project"}, {"formula": "(NH4)2SO4", "space_group": "Pna2_1", "share_of_atoms": 0.163, "formation_energy_eV_per_atom": -0.92, "structure_is_from": "the Materials Project"}, {"formula": "Ag2S", "space_group": "P2_1/c", "share_of_atoms": 0.098, "formation_energy_eV_per_atom": -0.107, "structure_is_from": "the Materials Project"}, {"formula": "N2", "space_group": "P4_2/mnm", "share_of_atoms": 0.065, "formation_energy_eV_per_atom": -0.047, "structure_is_from": "the Materials Project"}, {"formula": "AgS2", "space_group": "Pa-3", "share_of_atoms": 0.065, "formation_energy_eV_per_atom": -0.093, "structure_is_by_analogy": true}], "energy_above_that_mixture_meV_per_atom": 242}, "measured": ["Measured at 173 K: a = 6.398 Å, b = 7.706 Å, c = 11.848 Å, α = 83.04°, β = 82.87° and γ = 77.31° (Ahmad et al., Acta Crystallographica E, 2010; COD 2227197). The relaxed volume is 4.3% smaller. In the measured cell, the relaxed fractional coordinates put every atom within 0.27 Å of its measured place. One Ag atom's 2 nearest Cl in the measured crystal lie at a mean of 2.82 Å, and in the relaxed one the same atoms lie at a mean of 2.89 Å. Either the calculation or the measurement may be at fault, since published coordinates are often much less sure than the cell.", "Measured: volume 12.23 Å³/atom (173 K, diffraction)."], "notes_on_the_results": {"notes": ["DFT reaches this structure both by itself and after a learned potential has taken the relaxation's first steps. No distortion of lower symmetry was looked for, except any that an order of spins or orbitals brings, so the crystal may be unstable against one.", "Through its 2 S and 2 Cl, each Ag shares edges with 3 Ag, and corners with 2 Ag (Ag–Cl–Ag 113 to 117°). Through its 3 O, N1 shares no corner. That count leaves out C.", "The strongest bonds, judged by their lengths, form chains and separate NO₃ groups, and the shortest contact between those is O–H at 1.81 Å. Between atoms other than H it is O–O at 2.68 Å.", "The relaxed crystal is itself among the listed phases, one from the Materials Project, and the Materials Project or the COD lists a sample in its space group.", "No moments survive from a start with parallel spins.", "The band gap is direct, at Γ. The valence bands are as high at the zone-boundary point k = (0, 0, 0.5), to within 0.01 eV. Here k is in the reciprocal axes of the conventional cell."]}, "run_times": {"relaxation_and_ground_state": ["The learned potential PET-MAD, first guess at the structure, which DFT may not use (46 atoms): 18 s on 4 vCPUs (Intel Xeon).", "r²SCAN+rVV10 single point, 2 runs (46 atoms, 18 k-points, spin-polarised): 17 to 24 s each on 16 vCPUs (AMD EPYC).", "r²SCAN+rVV10 relaxation, 4 runs (46 atoms): from 12 s (18 k-points, 2 steps) to 41 s (18 k-points, 14 steps) on 16 vCPUs (AMD EPYC), summing to 1.9 min.", "r²SCAN+rVV10 single point with band energies, 2 runs (46 atoms, 18 k-points): 11 s (bands at 36 k-points) and 30 s (bands at 103 k-points) on 16 vCPUs (AMD EPYC).", "Together these used 53 vCPU-minutes."]}}